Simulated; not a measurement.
{"material": "amorphous Ga₃₉Sn₃₄Zn₂₇ oxide", "nominal_atomic_percent": {"Ga": 15.38, "O": 60.55, "Sn": 13.41, "Zn": 10.65}, "how_its_cells_were_made": "The learned potential PET-MAD-S 1.6 cooled 6 melts of about 104 atoms (starting temperature 3300 to 3700 K) at 73 to 80 K/ps, with its pressure corrected to DFT's, to 45% of their starting temperature, and then to 300 K in a few ps. VASP, in r²SCAN+rVV10 without spin, then relaxed each glass's atoms and volume at 0 K. Springs kept the hot anions from pairing. So fast a quench leaves more disorder than a real glass has, and the composition may really crystallise or unmix.", "cell": "Number 2 of 6. One cell's values scatter about the glass's.", "atoms_in_the_cell": {"Ga": 16, "O": 63, "Sn": 14, "Zn": 11}, "structure": {"method": "A learned potential's quench, last relaxed in r²SCAN+rVV10 by our DFT code.", "cubic_cell_side_angstrom": 10.782, "positions_angstrom": {"Ga": [[9.04, 9.3, 6.89], [7.42, 5.16, 2.95], [10.41, 1.7, 7.5], [3.95, 6.87, 2.43], [2.68, 10.55, 7.16], [3.79, 1.07, 2.77], [9.42, 5.99, 0.85], [5.76, 9.65, 1.86], [5.82, 0.05, 4.59], [3.14, 8.89, 4.2], [0.82, 5.99, 3.01], [5.27, 3.66, 8.57], [9.84, 3.84, 4.62], [1.36, 0.76, 4.65], [9.09, 1.1, 4.95], [3.88, 8.26, 9.1]], "O": [[5.59, 9.55, 5.87], [0.58, 2.52, 1.47], [4.62, 7.39, 4.17], [2.25, 5.23, 5.85], [6.76, 0.76, 9.02], [2.13, 4.31, 10.46], [3.56, 4.12, 8.02], [2.59, 10.34, 5.34], [10.51, 8.21, 7.12], [10.49, 10.6, 4.64], [2.14, 2.28, 5.4], [0.81, 6.07, 8.15], [6.43, 3.58, 2.84], [7.63, 8.56, 7.81], [2.66, 5.55, 2.99], [7.49, 5.82, 1.16], [7.51, 6.57, 4.09], [4.8, 9.85, 9.64], [5.84, 7.68, 9.48], [10.15, 5.3, 5.87], [2.58, 7.75, 5.65], [8.55, 5.8, 7.83], [1.94, 0.47, 2.88], [8.51, 8.75, 5.18], [2.35, 0.63, 10.66], [4.61, 5.41, 1.37], [9.19, 7.35, 10.34], [2.49, 9.22, 8.37], [5.22, 7.91, 1.46], [0.93, 0.4, 7.56], [9.89, 10.43, 2.05], [10.55, 1.25, 10.21], [0.64, 3.18, 8.18], [9.7, 4.27, 0.04], [0.45, 6.38, 1.29], [7.88, 4.11, 5.0], [3.8, 6.76, 7.9], [7.23, 1.29, 5.18], [5.0, 0.74, 1.26], [7.18, 9.6, 0.57], [8.99, 0.34, 6.87], [6.04, 6.65, 6.3], [6.04, 3.0, 7.01], [5.04, 2.7, 10.2], [3.59, 1.18, 8.01], [2.98, 7.14, 10.33], [0.57, 9.4, 0.2], [9.11, 7.88, 2.15], [8.92, 10.08, 9.6], [4.36, 10.07, 3.27], [7.94, 2.09, 0.8], [9.26, 4.86, 2.68], [4.54, 4.46, 4.96], [3.3, 2.88, 2.61], [4.87, 1.6, 4.3], [0.25, 7.37, 4.2], [10.19, 2.38, 5.79], [6.85, 9.69, 3.4], [6.03, 5.12, 9.36], [9.3, 2.28, 3.49], [2.53, 8.14, 2.55], [8.84, 2.51, 8.3], [0.68, 4.26, 3.74]], "Sn": [[2.63, 3.89, 4.28], [4.05, 6.28, 5.93], [8.56, 1.31, 9.87], [6.82, 9.52, 9.35], [6.11, 3.13, 4.89], [5.87, 6.35, 0.2], [0.8, 0.55, 1.2], [9.25, 9.11, 0.58], [9.8, 8.93, 3.65], [4.18, 0.92, 9.97], [0.83, 6.76, 6.14], [2.55, 5.58, 9.02], [9.47, 3.09, 1.7], [6.52, 8.11, 4.84]], "Zn": [[8.16, 5.82, 5.89], [9.83, 7.11, 8.6], [1.07, 10.28, 9.3], [3.08, 4.21, 1.27], [6.76, 6.53, 8.11], [0.56, 3.21, 10.21], [1.64, 7.86, 0.8], [7.3, 1.54, 7.24], [6.03, 2.56, 1.22], [9.95, 4.44, 7.79], [2.41, 2.71, 7.36]]}}, "density": {"method": "The volume that VASP's r²SCAN+rVV10 gave after the learned potential's quench.", "known_error": "It was 4% from the measured density (root mean square) in 45 oxide glasses and dense films.", "g_per_cm3": 5.97}, "thermal_conductivity": {"method": "Calculated by the harmonic theory of Allen and Feldman, in r²SCAN+rVV10 without spin, by our plane-wave PAW DFT code. That relaxed the cell's atoms again at its volume, to 0.003 eV/Å, and found its force constants by perturbation theory, at 500 eV and Γ. They were interpolated to 4×4×4 wavevectors, with the long-ranged forces of the Born charges. A mode's diffusivity sums its couplings to the others by the heat flux, and we gave that sum's delta function a Gaussian's standard deviation of 1 meV, which is four spacings of the lower half of the modes. The modes have Bose–Einstein statistics, and the structure is frozen at every temperature. Anharmonicity, the long free paths of sound waves, any electrons' heat and a film's interfaces are left out.", "known_error": "It usually reads low, and it failed its check on films. For about 55 bulk oxide glasses at room temperature, it gave a median 0.8 of the measured value, and 0.65 to 1.1 for eight in ten. About a quarter of those were measured as diffusivities, which we multiplied by our own heat capacities. For 19 oxide and nitride films the median was 0.8 too, but that range was 0.5 to 1.6, and it predicted the changes between one laboratory's films no better than assuming none. In–Zn and In–Ga–Zn oxides read 0.45 to 0.75, and no oxide of Hf or Zr could be checked. Other temperatures are nearly unchecked, and the cold values can be much lower still, as Si₃N₄'s was at 100 K.", "at_300_k_w_per_m_k": 0.86, "along_x_y_and_z_at_300_k_w_per_m_k": [0.833, 0.879, 0.869], "by_temperature_w_per_m_k": {"100 K": 0.465, "150 K": 0.622, "200 K": 0.731, "250 K": 0.807, "300 K": 0.86, "400 K": 0.926, "500 K": 0.963, "600 K": 0.985}}, "dielectric_response": {"method": "Perturbation theory in r²SCAN+rVV10 by our DFT code, on a shifted 2×2×2 mesh, with the ions' part from the harmonic modes at Γ. One soft mode can dominate that part in a cell.", "known_error": "These weren't themselves checked against measurements. In 356 oxide cells both constants were a median 2% above those of a method in VASP, whose static constant erred by about 25% against measured oxides. That one was 1.6 to 1.8 times too high for five of nine films with much La or Zr, and only 0.4 to 0.6 of the four highest measured constants, those of Nb₂O₅, SrTa₂O₆, LaLuO₃ and a bismuth borate.", "electronic_dielectric_constant": 4.05, "static_dielectric_constant": 13.4, "mean_born_charges_e": {"Ga": 3.05, "O": -2.04, "Sn": 3.97, "Zn": 2.19}}, "run_times": ["r²SCAN+rVV10 relaxation, perturbation theory with a field and Allen–Feldman sums in our DFT code (104 atoms): 610 s on 16 vCPUs (AMD EPYC)."]}